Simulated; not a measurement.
{"formula": "Fe3Ni4Pd", "space_group": "Pmma", "property": "orbital make-up of the electronic states", "method": {"name": "r²SCAN, with Löwdin's projections of the states", "program": "our DFT code", "known_error": "In our tests on 61 crystals, our DFT code and VASP agreed within 0.05 eV on a centre and 1 point on a share nine times in ten, but another choice of orbitals often changes a share by 10 to 60% of itself, and typically moves a centre by 0.1 eV, or by 0.3 for an early metal's d and 0.7 for a metal's p."}, "notes": ["Our DFT code projects the states on free atoms' orbitals, made orthogonal by Löwdin's method, and our own script averages over energy, so counts and shares are approximate.", "A shell's centre is the mean energy of the middle 80% of its filled states, over all its element's atoms, and its marks are the means around their 10% and 90% points. Its count includes its share of the bonds, so a formally empty shell has one too.", "Energies are from the Fermi level, and states are counted down to −12 eV. A shell may have gaps between its marks, so its centre is a mean and needn't be a level. Weight in a distant band can pull a mark far out, and the centre too.", "Densities of states are of both spins, and are converged to about 5%, except beside narrow peaks and in dips. Those at the Fermi level are averaged over about 0.1 eV, so beside a steep edge they take in its tail.", "The rest of the states lies in shells that aren't named, such as most elements' outer s, or in no orbital, as between the atoms. Most metals' empty p shells aren't projected on, so their neighbours' counts and shares take in part of that weight.", "The remaining notes are on the crystal's structure and ground state.", "r²SCAN puts the magnetic metals Cr, Fe and Co too low in energy beside many of their compounds, so one that has been made can seem unstable, most of all where that element is among its competing phases.", "r²SCAN can give a metal moments that are too large, or that the real one lacks, and can choose the wrong order."], "structure": {"cell": {"a": 8.28, "b": 5.124, "c": 4.389}, "sites": [["Fe", "2a", 0, 0, 0], ["Fe", "2e", 0.25, 0, 0.3359], ["Fe", "2f", 0.25, 0.5, 0.3433], ["Ni", "4h", 0, 0.2413, 0.5], ["Ni", "4k", 0.25, 0.249, 0.8285], ["Pd", "2b", 0, 0.5, 0]], "relaxed_in": "r²SCAN", "starting_structure": "a calculated one from the Alexandria database"}, "values": {"filled_shells": {"Fe 3d": {"electrons_per_atom": 6.6, "centre_eV": -3.17, "lower_mark_eV": -5.1, "upper_mark_eV": -0.9}, "Ni 3d": {"electrons_per_atom": 8.8, "centre_eV": -2.2, "lower_mark_eV": -4.2, "upper_mark_eV": -0.9}, "Pd 4d": {"electrons_per_atom": 9.3, "centre_eV": -3.93, "lower_mark_eV": -5.6, "upper_mark_eV": -1.3}}, "states_at_the_fermi_level_per_eV_per_atom": 0.46, "mean_states_per_eV_per_atom_in_ranges_from_the_fermi_level": {"−1.5 to 0 eV": 1.4, "−0.3 to 0 eV": 0.74, "0 to 0.3 eV": 0.48, "0 to 1.5 eV": 0.79}, "shares_at_the_fermi_level_percent": {"Ni 3d": 37, "Fe 3d": 36, "Pd 4d": 6, "the rest": 22}, "states_at_the_fermi_level_per_eV_per_atom_of_its_element": {"Fe 3d": 0.43, "Ni 3d": 0.34, "Pd 4d": 0.2}}, "ground_state": {"method": "r²SCAN", "program": "our DFT code", "energy_above_hull_meV_per_atom": 57, "magnetic_order": "ferromagnetic"}, "notes_on_the_results": {"notes": ["Within 1.5 eV of the Fermi level the density of states, per eV and atom and averaged over about 0.1 eV, is highest (2.83) at −1.40 eV. Within 1.5 eV of the Fermi level it is lowest (0.41) at +0.10 eV."]}, "run_times": {"this_property": ["Our DFT code, r²SCAN single point with density of states (16 atoms, 280 k-points, 1,560-point k-mesh for the density of states, spin-polarised): 97 s on 16 vCPUs (AMD EPYC)."]}}